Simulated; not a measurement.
{"fragment": "CH3C(C)CHC(CH)CH3", "formula": "C7H8", "face": "Ru(0001)", "about": "Part of a network of reactions for the thermal atomic layer deposition of Ru on itself. The slab was cut from the crystal at rev-vdW-DF2's lattice (a = 2.711, c = 4.276 Å), and is 6.4 Å thick, with its lowest 50% of atoms held. In rev-vdW-DF2's tests of this slab with Cl, CO and an adatom, a finer k-mesh than the energies' moved an energy of adsorption by up to 0.01 eV (0.5%), a wider cell (where the site was the same) by 0.01 eV (0.6%), and more held layers by 0.07 eV (3.3%), where the percentages are of those energies' mean size.", "method": "Plane-wave PAW DFT. rev-vdW-DF2 made the structures and vibrations, from starts that learned potentials proposed, and r²SCAN+rVV10, optB88-vdW and RPBE are single points on those structures. optB88-vdW is close kin to rev-vdW-DF2, so their agreement shows little, and RPBE has no dispersion, so it binds large fragments too weakly. A star marks what is adsorbed. Each fragment is alone in its cell on a clean face, where a film that grows is crowded and rough. Energies are electronic, with no zero-point energy unless they say so. The slab is Ru64, with its lowest 32 atoms held, in a cell of 1.02 nm² by 25 Å, with a dipole correction. Its k-mesh is 2×2 shifted for structures and 3×3 shifted for energies, which are extrapolated from a Gaussian smearing of 0.2 eV. Each energy had a search for lower electronic states. rev-vdW-DF2's also tested for a magnet, and the other methods have spin only where it found one. Free molecules and solids were relaxed in rev-vdW-DF2 too, in cells and meshes of their own, and each method has one cutoff for them and the slab. Atoms count as bonded within 1.22 times the sum of their covalent radii plus 0.1 Å, and hollows of different stacking aren't told apart. Wavenumbers are with the slab held still, so by the reduced mass the stretch of a bond to one of its atoms is too low, by up to about half where that atom is much the lighter.", "search": "The learned potential PET-MAD relaxed 64 starts, which were made by docking it at random sites. It then tried 32 changes to the lowest. Another learned potential relaxed 96 more starts. DFT relaxed 3 of the proposed structures.", "known_errors": ["Against 9 binding energies of H, O and small molecules on Ru, Rh and Ir, derived from measurements, the mean absolute error was 0.33 eV (29% of the mean size) in rev-vdW-DF2, 0.49 (43%) in r²SCAN+rVV10, 0.33 (29%) in optB88-vdW and 0.29 (25%) in RPBE. In rev-vdW-DF2, all of them were too strong. RPBE's error is mostly that of NH₃ and two alkanes, which it binds too weakly or not at all. In rev-vdW-DF2, 7 differences between them of over 0.2 eV (0.61 on average) were 25% off, and 100% had the right sign. So rev-vdW-DF2 missed our pass mark (0.2 eV and 25%, with differences under 50% off and 85% right in sign). Trends between faces are barely tested. No measured case had a halogen, a precursor or a large ligand, or was on Mo or a compound.", "A random 75 early fragments were searched again, about three times as hard and from another seed. In rev-vdW-DF2 that found a state over 0.1 eV lower (3% of a mean formation energy) in 6 of them, by at most 0.8 eV. The larger ones among them had had about 50 to 65 starts on PET-MAD, where later ones have 112."], "first_starts_that_became_something_else_on_PET-MAD": {"cyclo[C(CH3)CCHC(CH3)CH]*": 3, "cyclo[C(CH3)CCH(C(CH)(CH3))]*": 1}, "formation_energy_eV": {"reaction": "7 CH4(g) → CH3C(C)CHC(CH)CH3* + 10 H2(g)", "rev-vdW-DF2": 4.42, "r²SCAN+rVV10": 4.95, "optB88-vdW": 4.62, "RPBE": 7.07, "range": "2.65 eV, 50% of their mean size (0.53 eV without RPBE)", "signs": "agree"}, "in_rev-vdW-DF2": {"bonded": "C to 3 Ru (×2); C to 1 Ru (×3); H to 1 Ru", "bonds_to_the_slab_Å": {"C1–Ru(s)": [1.98, 2.01, 2.12], "C2–Ru(s)": [2.21], "C7–Ru(s)": [2.52], "C9–Ru(s)": [2.21], "C10–Ru(s)": [2.04, 2.17, 2.18], "H11–Ru(s)": [1.94]}, "own_bonds_Å": {"C1–C2": 1.43, "C2–C3": 1.51, "C2–C7": 1.43, "C7–C9": 1.45, "C9–C10": 1.44, "C10–H11": 1.17, "C9–C12": 1.51}, "bader_charge_e": -0.89, "bader_charges_e": {"C1": -0.48, "C2": -0.06, "C3": 0.03, "C7": -0.08, "C9": -0.06, "C10": -0.4, "C12": 0.03}, "work_function_eV": {"clean": 5.3, "with_it": 4.34}, "d_band_centre_of_the_bonded_atoms_when_clean_eV": -1.46, "largest_move_of_a_slab_atom_Å": 0.16, "wavenumbers_cm-1": "104 132 138 172 203 217 253 271 296 367 420 447 463 523 567 582 638 727 858 875 910 976 992 1006 1008 1119 1180 1243 1301 1318 1349 1353 1407 1413 1418 1427 1430 2277 2904 2909 2961 2973 2994 2996 3022", "poses_and_their_eV_above_it_on_the_structures_mesh": [["C to 3 Ru (×2); C to 1 Ru (×3); H to 1 Ru", 0.0], ["C to 3 Ru (×2); C to 1 Ru (×3); H to 1 Ru", 0.29], ["C to 3 Ru; C to 1 Ru (×3); C to 2 Ru", 0.31]], "structure_Å": "C1 0.00 0.00 1.31; C2 0.96 -0.56 2.22; C3 1.86 0.27 3.09; H4 2.01 1.28 2.66; H5 2.84 -0.21 3.22; H6 1.41 0.40 4.09; C7 0.99 -1.99 2.33; H8 1.85 -2.41 2.86; C9 -0.15 -2.88 2.21; C10 -1.32 -2.44 1.49; H11 -2.29 -2.94 1.90; C12 -0.20 -4.05 3.16; H13 0.76 -4.58 3.18; H14 -0.98 -4.77 2.87; H15 -0.42 -3.70 4.19; Ru(s) -1.37 -0.90 0.15; Ru(s) 0.03 1.54 0.07; Ru(s) 1.46 -0.93 0.10; Ru(s) 0.06 -3.30 0.05; Ru(s) -2.70 -3.27 0.03"}, "run_times": ["a search for a fragment's poses with the learned potential PET-MAD (79 atoms): 239 s on 16 vCPUs (AMD EPYC).", "relaxations with a learned potential, and not DFT (79 atoms): 27 s on one shared H100.", "rev-vdW-DF2 relaxation of a slab, 4 runs (64 to 79 atoms): 29 to 99 s each on 16 vCPUs (AMD EPYC).", "rev-vdW-DF2 single point on a slab, with a search for lower electronic states, 3 runs (64 to 79 atoms): 18 to 319 s each on 16 vCPUs (AMD EPYC).", "r²SCAN+rVV10 single point on a slab, with a search for lower electronic states, 2 runs (64 to 79 atoms): 115 to 137 s each on 16 vCPUs (AMD EPYC).", "optB88-vdW single point on a slab, with a search for lower electronic states, 2 runs (64 to 79 atoms): 35 to 77 s each on 16 vCPUs (AMD EPYC).", "RPBE single point on a slab, with a search for lower electronic states, 2 runs (64 to 79 atoms): 31 to 38 s each on 16 vCPUs (AMD EPYC).", "rev-vdW-DF2 force constants of an adsorbate by finite differences in the DFT code, 3 runs (79 atoms): 402 to 512 s each on 16 vCPUs (AMD EPYC)."]}